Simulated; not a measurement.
{"formula": "MnSnO3", "space_group": "C2/c", "property": "electric field gradients and quadrupole couplings", "method": {"name": "r²SCAN+U (U = 1.7 eV on Mn)", "program": "dft", "known_error": "In our tests on 74 crystals, none a known magnet or with a U, 83 quadrupole couplings lay typically 10% from the measured ones, but small ones can be far off, and in four salts with nearly degenerate d orbitals Fe's Mössbauer splittings were mostly 1.6 to 3 times too large."}, "notes": ["The gradients are for atoms at rest. Vzz is the tensor's principal value of largest size. A coupling is the size of eQVzz/h, for the isotope's tabulated quadrupole moment Q (Stone, IAEA, INDC(NDS)-0833, 2021). A site's number counts its element's sites in the structure's order.", "Spin–orbit coupling is left out, which can move the gradients at and beside Sn. In our tests it moved some heavy elements' by next to nothing, and Bi's in Bi₂Se₃ by over half.", "The gradients are those of the magnetic state, whose order, uneven filling of the orbitals or slight distortion can give a site a gradient or an asymmetry that the structure's symmetry forbids. Where it makes a site's atoms differ, the largest is given. An NQR line leaves out the hyperfine field of that order, which would split it.", "The remaining notes are on the crystal's structure and ground state.", "In our tests on oxides of divalent Mn or Ni, the gap in r²SCAN with a U was mostly too narrow, by up to 1.8 eV.", "r²SCAN+U can choose the wrong magnetic order, or give one to a crystal that really has none."], "caution": "Some of these results are doubtful; see the notes after them.", "structure": {"cell": {"a": 10.387, "b": 9.242, "c": 5.554, "beta": 96.57}, "sites": [["Mn", "4e", 0, 0.112, 0.25], ["Mn", "4e", 0, 0.7099, 0.25], ["Sn", "8f", 0.2493, 0.4209, 0.0459], ["O", "8f", 0.1263, 0.064, 0.6249], ["O", "8f", 0.1275, 0.2395, 0.0669], ["O", "8f", 0.1461, 0.4364, 0.7123]], "relaxed_in": "r²SCAN+U (U = 1.7 eV on Mn)", "starting_structure": "a calculated one from the Alexandria database"}, "values": {"sites": {"Mn1": {"Vzz_1e21_V_per_m2": 5.68, "asymmetry": 0.73, "Vzz_axis": "at 88° to its shortest bond (to O)", "isotope": "55Mn", "quadrupole_coupling_size_MHz": 45.4, "highest_NQR_line_MHz": 12.5}, "Mn2": {"Vzz_1e21_V_per_m2": -5.67, "asymmetry": 0.46, "Vzz_axis": "at 55° to its shortest bond (to O)", "isotope": "55Mn", "quadrupole_coupling_size_MHz": 45.2, "highest_NQR_line_MHz": 13.1}, "Sn": {"Vzz_1e21_V_per_m2": 8.55, "asymmetry": 0.73}, "O1": {"Vzz_1e21_V_per_m2": -4.92, "asymmetry": 0.82, "isotope": "17O", "quadrupole_coupling_size_MHz": 3.04, "highest_NQR_line_MHz": 0.83}, "O2": {"Vzz_1e21_V_per_m2": -4.7, "asymmetry": 0.38, "isotope": "17O", "quadrupole_coupling_size_MHz": 2.91, "highest_NQR_line_MHz": 0.85}, "O3": {"Vzz_1e21_V_per_m2": -7.99, "asymmetry": 0.56, "isotope": "17O", "quadrupole_coupling_size_MHz": 4.95, "highest_NQR_line_MHz": 1.41}}}, "ground_state": {"method": "r²SCAN+U", "program": "dft", "energy_above_hull_meV_per_atom": 77, "magnetic_order": "antiferromagnetic"}, "notes_on_the_results": {"notes": ["By Löwdin's projections, Mn1's d orbitals hold 5.22 electrons, and dxy + dx²−y² − (dxz + dyz)/2 − dz² is +0.03, with z along the axis of Vzz; Mn2's d orbitals hold 5.22 electrons, and dxy + dx²−y² − (dxz + dyz)/2 − dz² is −0.03, with z along the axis of Vzz. These counts move charge from anions to cations, so they compare only between sites with like neighbours, and to about 0.03 electron. A positive imbalance makes Vzz more positive, but uneven p orbitals, which aren't counted, often outweigh it.", "Where the asymmetry is near 1, Vzz's sign and axis say little.", "The remaining notes are on the crystal's structure and ground state.", "Another structure of this formula, a measured one (COD 1004021) in space group R-3, lies 75 meV per atom below the crystal."]}, "run_times": {"this_property": ["r²SCAN+U single point with electric field gradients (20 atoms, 147 k-points, spin-polarised): 66 s on 16 vCPUs (Intel Xeon).", "r²SCAN+U single point (20 atoms, 147 k-points, spin-polarised): 86 s on 16 vCPUs (Intel Xeon).", "Together these used 41 vCPU-minutes."]}}